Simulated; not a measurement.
{"formula": "Au2BiSb", "space_group": "Pmmn", "property": "plasma frequency and Fermi velocity", "method": {"name": "r²SCAN+rVV10", "program": "The DFT code and BoltzTraP2 26.3.1", "known_error": "In our tests on 28 metals, its plasma frequencies missed the measured ones by 13% in the median and were mostly too high, most of all in the magnets Fe and FeSn, at 1.7 and 2.6 times the measured."}, "notes": ["BoltzTraP2 interpolated the bands from 8925 irreducible k-points. The sums over the Fermi surface are at 300 K, without spin–orbit coupling. The plasma frequency is Drude's, unscreened. All electrons are taken to have one mean free path λ, which isn't calculated. Correlations that make electrons heavier are left out."], "values": {"plasma_frequency_eV": 6.93, "rms_fermi_velocity_1e5_m_per_s": 10.8, "resistivity_times_mean_free_path_1e-16_ohm_m2": 11.7, "lowest_plasma_frequency_eV": 6.44, "highest_plasma_frequency_eV": 7.31, "resistivity_times_mean_free_path_along_best_axis_1e-16_ohm_m2": 10.6, "resistivity_times_mean_free_path_along_worst_axis_1e-16_ohm_m2": 13.3}, "structure": {"origin_choice": 2, "cell": {"a": 4.481, "b": 5.564, "c": 7.772}, "sites": [["Au", "4e", 0.25, 0.5007, 0.2331], ["Bi", "2a", 0.25, 0.25, 0.5802], ["Sb", "2b", 0.25, 0.75, 0.9095]], "relaxed_in": "r²SCAN+rVV10", "starting_structure": "a calculated one from the Alexandria database"}, "ground_state": {"method": "r²SCAN+rVV10", "program": "dft", "energy_above_hull_meV_per_atom": 29, "magnetic_order": "none"}, "notes_on_the_results": {"notes": ["The plasma frequency is 7.31 eV along a, 7.00 along b and 6.44 along c, with a root mean square of 6.93. On their own k-mesh, these sums have 0.38 states per eV and atom at the Fermi level.", "The resistivity times λ is 10.6 × 10⁻¹⁶ Ω m² along a, 11.4 along b and 13.3 along c, with a harmonic mean of 11.7."]}, "run_times": {"this_property": ["r²SCAN+rVV10 single point with band energies, 19 runs (8 atoms, 224 k-points): from 8 s (bands at 80 k-points) to 30 s (bands at 1,275 k-points) on 16 vCPUs (AMD EPYC), summing to 6.7 min.", "BoltzTraP2, band interpolation and Boltzmann transport, 4 runs (8 atoms): from 15 s (7 bands, 80 irreducible k-points) to 32 s (8 bands, 472 irreducible k-points) on 4 vCPUs (AMD EPYC), summing to 96 s.", "BoltzTraP2, band interpolation and Boltzmann transport, 2 runs (8 atoms, 8 bands): 88 s (3,240 irreducible k-points) and 7.8 min (8,925 irreducible k-points) on 32 vCPUs (AMD EPYC).", "Together these used 6.8 vCPU-hours."]}}